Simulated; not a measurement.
{"formula": "HgC4N2H4Cl2", "space_group": "C2/m", "property": "orbital make-up of the electronic states", "method": {"name": "r²SCAN+rVV10, with Löwdin's projections of the states", "program": "our DFT code", "known_error": "In our tests on 61 crystals, our DFT code and VASP agreed within 0.05 eV on a centre and 1 point on a share nine times in ten, but another choice of orbitals often changes a share by 10 to 60% of itself, and typically moves a centre by 0.1 eV, or by 0.3 for an early metal's d and 0.7 for a metal's p."}, "notes": ["Our DFT code projects the states on free atoms' orbitals, made orthogonal by Löwdin's method, and our own script averages over energy, so counts and shares are approximate.", "A shell's centre is the mean energy of the middle 80% of its filled states, over all its element's atoms, and its marks are the means around their 10% and 90% points. Its count includes its share of the bonds, so a formally empty shell has one too.", "Energies are from the valence-band top, and states are counted down to −12 eV, or −17 for Hg 5d. A shell may have gaps between its marks, so its centre is a mean and needn't be a level. Weight in a distant band can pull a mark far out, and the centre too.", "The shares of the highest filled and the lowest empty state are means over any states that are degenerate with them. Those within 0.3 eV can differ, since a flatter band nearby can outweigh that state.", "The rest of the states lies in shells that aren't named, such as most elements' outer s, or in no orbital, as between the atoms. Most metals' empty p shells aren't projected on, so their neighbours' counts and shares take in part of that weight.", "These states are calculated without spin–orbit coupling, which would split Hg 5d.", "The remaining notes are on the crystal's structure and ground state.", "The gap in r²SCAN+rVV10 is typically 20 to 30% too narrow, by our tests."], "caution": "Some of these results are doubtful; see the notes after them.", "structure": {"cell": {"a": 11.702, "b": 7.568, "c": 3.786, "beta": 94.99}, "sites": [["Hg", "2a", 0, 0, 0], ["C", "8j", 0.0904, 0.4083, 0.9047], ["N", "4g", 0, 0.3185, 0], ["H", "8j", 0.1629, 0.3335, 0.8249], ["Cl", "4i", 0.1631, 0, 0.5436]], "relaxed_in": "r²SCAN+rVV10", "starting_structure": "a measured one from the Crystallography Open Database"}, "values": {"filled_shells": {"Hg 5d": {"electrons_per_atom": 10.0, "centre_eV": -5.16, "lower_mark_eV": -5.8, "upper_mark_eV": -3.1}, "C 2p": {"electrons_per_atom": 2.7, "centre_eV": -5.8, "lower_mark_eV": -10.7, "upper_mark_eV": -1.7}, "N 2p": {"electrons_per_atom": 3.6, "centre_eV": -5.09, "lower_mark_eV": -10.5, "upper_mark_eV": -1.3}, "H 1s": {"electrons_per_atom": 0.7, "centre_eV": -6.36, "lower_mark_eV": -10.5, "upper_mark_eV": -3.8}, "Cl 3p": {"electrons_per_atom": 5.6, "centre_eV": -1.56, "lower_mark_eV": -3.9, "upper_mark_eV": -0.5}}, "shares_within_0.3_eV_of_the_valence_band_top_percent": {"Cl 3p": 50, "N 2p": 20, "Hg 5d": 14, "C 2p": 8, "H 1s": 3, "the rest": 6}, "shares_within_0.3_eV_of_the_conduction_band_bottom_percent": {"N 2p": 54, "C 2p": 39, "Cl 3p": 1, "the rest": 5}, "shares_of_the_highest_filled_state_percent": {"Cl 3p": 37, "N 2p": 26, "Hg 5d": 14, "C 2p": 11, "H 1s": 3, "the rest": 9}, "shares_of_the_lowest_empty_state_percent": {"N 2p": 56, "C 2p": 38, "the rest": 6}}, "ground_state": {"method": "r²SCAN+rVV10", "program": "our DFT code", "energy_above_hull_meV_per_atom": 259, "magnetic_order": "none"}, "notes_on_the_results": {"notes": ["What a shell has below the lowest energy that is counted, as in the 2s bands of N, O and F, is left out, so its count can be short. That limit may run through a band here, so the marks and centres of C 2p, N 2p and H 1s may depend on it.", "The remaining notes are on the crystal's structure and ground state.", "Its volume ends 6% smaller than in the measured structure from which it began. The calculation leaves out thermal and zero-point expansion.", "Learned potentials relaxed some other structures of this formula and put them higher, and DFT didn't calculate them, so one may still be lower."]}, "run_times": {"this_property": ["Our DFT code, r²SCAN+rVV10 single point with density of states (13 atoms, 112 k-points, 1,215-point k-mesh for the density of states): 15 s on 16 vCPUs (AMD EPYC)."]}}